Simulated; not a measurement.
{"material": "Hf0.5Zr0.5O2 with Mg on 3.12% of the cation sites and compensating vacancies on 1.56% of the O sites, as a (111) film at +2% biaxial strain", "wanted": "its permittivity, stiffness and piezoelectric constants", "series": ["Hf0.5Zr0.5O2 with 1 X on cation sites and 1 anion vacancy, in a cell of 32 formula units, as a (111) film at +2% strain: the element X changes", "Hf0.5Zr0.5O2 with 1 Mg on cation sites and 1 anion vacancy, in a cell of 32 formula units, as a (111) film: the strain changes", "Fluorite oxides with 1 Mg on cation sites and 1 anion vacancy, in a cell of 32 formula units, as a (111) film at +2% strain: the host changes", "Hf0.5Zr0.5O2 with n Mg on cation sites and n anion vacancies, in a cell of 32 formula units, as a (111) film at +2% strain: the number n changes"], "method": "Plane-wave PAW DFT in our DFT code, at 0 K, in a neutral periodic cell of 32 formula units, Zr16Hf15MgO63, with a smooth cutoff centred at 570 eV (510 in HSE06). Structures were searched with the learned potential PET-MAD, and relaxed on the forces of r²SCAN+rVV10. The cations are in one fixed quasi-random arrangement. Vacancies and guest anions are on the lowest sites that a search of each stress-free phase found. The search for the tetragonal phase leans against forms in which Hf and Zr lose their eighth bond, so such a form can lie lower. The film is a bulk cell with no surfaces, whose plane is held at this strain from the same composition's stress-free polar phase (positive is tensile). It can stretch and shear out of that plane. The other phases are clamped to that plane, each in the lowest of the orientations that fit it best. One that wasn't found may last in an orientation that fits less well. Values in r²SCAN, PBEsol and LDA are each relaxed again in that functional, on its own lattice. Gaps are between the last filled and the first empty level on four k-points that include Γ, after a search for lower electronic states, and HSE06's are on the r²SCAN+rVV10 structures. Optical permittivities and Born charges are by perturbation theory, on k-points that our DFT code refines. The ions' harmonic response, the stiffness and the Berry phases are by finite differences on the k-point (¼, ¼, ¼).", "definitions": "Permittivities are relative and at fixed strain, stiffnesses are at fixed field, and piezoelectric constants are the proper ones. All are those of one domain, with no part from moving walls, hopping defects or a change of phase. Axes 1, 2 and 3 are x, y and z, which lie along or near each cell's a, b and c. In the polar phase a is the long axis, and c points along the polarisation as counted from the fluorite structure. The tetragonal phase has a cell like the fluorite's, and its fourfold axis is that of its largest shift, which is usually a. d33f is along the normal of the film, with the plane across it clamped. A mean is a third of the trace. Stiffnesses are the slopes of the stress in the strained state, and C13 is that of σ3. The effective polar frequency is that at which one vibration with all the Born charges' strength would give the ions' part of the permittivity. The shifts are means along axis 3, for a field or a strain along it, and linearity is tested only there. Coordinations are Hoppe's effective ones.", "known_errors": ["Mean errors of r²SCAN+rVV10 against measurements at room temperature, with marks that were set beforehand: monoclinic and polar fluorites' static permittivity, 17% on 4 values (mark 25%); bulk yttria-stabilised zirconia's static permittivity, 21% on 4 values (mark 20%) and 44% on 1 change with doping, which misses; doped tetragonal and cubic films' static permittivity, 41% on 6 values (mark 25%), which misses; yttria-stabilised zirconia's optical permittivity, 9% on 1 value (mark 10%).", "For HfO2 and its alloys alone, the sizes were off by these amounts: static permittivity −31 to +145% (8 values).", "For ZrO2 and its alloys alone, the sizes were off by these amounts: static permittivity −11 to +27% (6 values); optical permittivity +9% (1 value).", "Laboratories differ by up to about half on these permittivities. Stiffnesses, piezoelectric constants, strained films and uncompensated vacancies weren't checked against measurements.", "Against denser k-meshes, in one or two doped cells, the semilocal permittivities, stiffnesses and e33 moved by 0.2% at most, and the shears' e by under 2%, but the one k-point splits tetragonal HfO2's two equal principal values by up to 6%.", "In 16 polar cells VASP, along our DFT code's patterns of shifts, differed on average by 2.9% in the ions' part of ε33, 3.7% in e33 and 0.6% in C33.", "In 3 doped hafnias, the standard deviation between two or three quasi-random arrangements was 0 to 2% in the monoclinic phase's mean static permittivity, 1 to 5% in the polar one's, 18 to 39% in the tetragonal one's and 7 to 43% in e33.", "In 5 doped zirconias, the standard deviation between two or three quasi-random arrangements was 0 to 1% in the monoclinic phase's mean static permittivity, 1 to 10% in the polar one's, 2 to 7% in the tetragonal one's and 3 to 32% in e33."], "doubts": ["Some of these results are doubtful; see the notes after them."], "phases": {"polar orthorhombic (Pca2₁)": {"mean_static_permittivity": {"r²SCAN+rVV10": 25.6, "r²SCAN": 26.5, "PBEsol": 27.0, "LDA": 25.7}, "static_permittivity_normal_to_the_film": {"r²SCAN+rVV10": 24.4, "r²SCAN": 24.8, "PBEsol": 25.7, "LDA": 25.6}, "static_permittivity_11_22_33": {"r²SCAN+rVV10": [21.0, 27.5, 28.2], "r²SCAN": [21.3, 28.8, 29.3], "PBEsol": [22.4, 29.5, 29.2], "LDA": [21.5, 27.9, 27.7]}, "mean_optical_permittivity": {"r²SCAN+rVV10": 4.82, "r²SCAN": 4.79, "PBEsol": 5.24, "LDA": 5.25}, "e33_C_per_m2": {"r²SCAN+rVV10": -1.22, "r²SCAN": -1.27, "PBEsol": -1.17, "LDA": -1.12}, "e31_C_per_m2": {"r²SCAN+rVV10": -2.12, "r²SCAN": -2.76, "PBEsol": -2.04, "LDA": -1.13}, "e32_C_per_m2": {"r²SCAN+rVV10": -1.74, "r²SCAN": -1.85, "PBEsol": -1.67, "LDA": -1.48}, "e15_C_per_m2": {"r²SCAN+rVV10": -0.32, "r²SCAN": -0.43, "PBEsol": -0.33, "LDA": -0.14}, "e24_C_per_m2": {"r²SCAN+rVV10": 0.74, "r²SCAN": 0.67, "PBEsol": 0.77, "LDA": 0.94}, "d33f_pm_per_V": {"r²SCAN+rVV10": 0.47, "r²SCAN": -0.37, "PBEsol": 0.59, "LDA": 2.88}, "C11_C22_C33_GPa": {"r²SCAN+rVV10": [288, 372, 377], "r²SCAN": [249, 365, 371], "PBEsol": [280, 357, 361], "LDA": [320, 381, 382]}, "C23_C13_C12_GPa": {"r²SCAN+rVV10": [114, 78, 102], "r²SCAN": [109, 62, 85], "PBEsol": [112, 79, 101], "LDA": [123, 99, 125]}, "C44_C55_C66_GPa": {"r²SCAN+rVV10": [77, 64, 103], "r²SCAN": [75, 55, 97], "PBEsol": [71, 59, 97], "LDA": [73, 68, 105]}, "gap_eV": {"r²SCAN+rVV10": 4.09, "r²SCAN": 4.16, "PBEsol": 3.66, "LDA": 3.65, "HSE06": 5.24}, "lattice_constants_A": {"r²SCAN+rVV10": [5.29, 5.084, 5.102], "r²SCAN": [5.311, 5.095, 5.117], "PBEsol": [5.282, 5.079, 5.095], "LDA": [5.23, 5.042, 5.052]}, "what_explains_them_in_r²SCAN+rVV10": {"angles_deg": [91.5, 91.4, 91.2], "volume_per_cation_site_A3": 34.28, "density_g_per_cm3": 7.825, "by_element": {"Mg": {"coordination": 5.3, "bond_A": 2.119, "bader_charge_e": 1.77, "mean_born_charge_e": 2.26, "shift_against_O_pm_per_MV_per_cm": 1.26, "shift_against_O_pm_per_percent_of_strain": -2.3}, "Hf": {"coordination": 6.6, "bond_A": 2.138, "bader_charge_e": 2.73, "mean_born_charge_e": 5.21, "shift_against_O_pm_per_MV_per_cm": 0.93, "shift_against_O_pm_per_percent_of_strain": -0.91}, "Zr": {"coordination": 6.5, "bond_A": 2.151, "bader_charge_e": 2.69, "mean_born_charge_e": 5.29, "shift_against_O_pm_per_MV_per_cm": 1.05, "shift_against_O_pm_per_percent_of_strain": -0.94}, "O": {"coordination": 3.4, "bond_A": 2.144, "bader_charge_e": -1.36, "mean_born_charge_e": -2.62}}, "mean_stress_in_the_plane_GPa": 6.7, "anions'_mean_polar_shift_A": 0.25, "vacancies'_and_guest_anions'_sites": [{"what": "anion vacancy", "bonded_sites": ["Hf", "Mg", "Zr"], "nearest_dopant_A": 2.0}], "effective_polar_frequency_per_cm": 282, "ions'_part_of_the_permittivity_33": {"linear": 23.4, "between fields of ±1 MV/cm": 23.4}, "with_the_ions_clamped": {"e33_C_per_m2": 0.58, "C33_GPa": 417}, "ions'_part_of_e33_C_per_m2": {"linear": -1.8, "between strains of ±0.5%": -1.8}}}, "tetragonal (P4₂/nmc)": {"orientation": "It has its fourfold axis at about 55° to the film's normal.", "mean_static_permittivity": {"r²SCAN+rVV10": 28.2, "r²SCAN": 28.6, "PBEsol": 29.4, "LDA": 28.1}, "static_permittivity_normal_to_the_film": {"r²SCAN+rVV10": 27.0, "r²SCAN": 27.6, "PBEsol": 28.3, "LDA": 26.4}, "static_permittivity's_principal_values": {"r²SCAN+rVV10": [19.9, 30.9, 33.9], "r²SCAN": [20.2, 31.4, 34.1], "PBEsol": [21.5, 31.4, 35.4], "LDA": [20.8, 30.4, 33.2]}, "mean_optical_permittivity": {"r²SCAN+rVV10": 4.81, "r²SCAN": 4.78, "PBEsol": 5.23, "LDA": 5.24}, "gap_eV": {"r²SCAN+rVV10": 4.51, "r²SCAN": 4.53, "PBEsol": 3.98, "LDA": 3.98, "HSE06": 5.67}, "lattice_constants_A": {"r²SCAN+rVV10": [5.21, 5.112, 5.078], "r²SCAN": [5.228, 5.126, 5.088], "PBEsol": [5.196, 5.108, 5.07], "LDA": [5.147, 5.068, 5.032]}, "share_of_Hf_and_Zr_with_eight_bonds_of_those_that_vacancies_allow": {"r²SCAN+rVV10": 0.33, "r²SCAN": 0.29, "PBEsol": 0.33, "LDA": 0.37}, "what_explains_them_in_r²SCAN+rVV10": {"angles_deg": [91.4, 92.7, 91.9], "volume_per_cation_site_A3": 33.74, "density_g_per_cm3": 7.95, "by_element": {"Mg": {"coordination": 5.0, "bond_A": 2.072, "bader_charge_e": 1.77, "mean_born_charge_e": 2.24, "shift_against_O_pm_per_MV_per_cm": 0.8}, "Hf": {"coordination": 6.5, "bond_A": 2.131, "bader_charge_e": 2.73, "mean_born_charge_e": 5.2, "shift_against_O_pm_per_MV_per_cm": 1.05}, "Zr": {"coordination": 6.4, "bond_A": 2.143, "bader_charge_e": 2.69, "mean_born_charge_e": 5.3, "shift_against_O_pm_per_MV_per_cm": 1.09}, "O": {"coordination": 3.3, "bond_A": 2.138, "bader_charge_e": -1.36, "mean_born_charge_e": -2.62}}, "mean_stress_in_the_plane_GPa": 2.3, "anions'_mean_tetragonal_shift_along_a_b_c_A": [0.29, 0.03, 0.01], "vacancies'_and_guest_anions'_sites": [{"what": "anion vacancy", "bonded_sites": ["Hf", "Hf", "Mg", "Zr"], "nearest_dopant_A": 2.0}], "effective_polar_frequency_per_cm": 266, "ions'_part_of_the_permittivity_33": {"linear": 26.2, "between fields of ±1 MV/cm": 26.2}}}, "monoclinic (P2₁/c)": {"orientation": "It has its long axis (when stress-free) at about 55° to the film's normal, its twofold axis at about 55° to the film's normal and the normal within its obtuse angle.", "mean_static_permittivity": {"r²SCAN+rVV10": 19.5, "r²SCAN": 19.8, "PBEsol": 20.4, "LDA": 19.3}, "static_permittivity_normal_to_the_film": {"r²SCAN+rVV10": 20.5, "r²SCAN": 20.9, "PBEsol": 21.3, "LDA": 20.2}, "static_permittivity's_principal_values": {"r²SCAN+rVV10": [16.6, 20.5, 21.3], "r²SCAN": [16.6, 21.1, 21.8], "PBEsol": [17.0, 21.6, 22.4], "LDA": [16.5, 20.3, 21.2]}, "mean_optical_permittivity": {"r²SCAN+rVV10": 4.81, "r²SCAN": 4.78, "PBEsol": 5.22, "LDA": 5.23}, "gap_eV": {"r²SCAN+rVV10": 4.15, "r²SCAN": 4.25, "PBEsol": 3.73, "LDA": 3.67, "HSE06": 5.31}, "lattice_constants_A": {"r²SCAN+rVV10": [5.111, 5.318, 4.96], "r²SCAN": [5.132, 5.328, 4.973], "PBEsol": [5.104, 5.315, 4.95], "LDA": [5.054, 5.278, 4.911]}, "what_explains_them_in_r²SCAN+rVV10": {"angles_deg": [90.3, 95.3, 90.6], "volume_per_cation_site_A3": 33.56, "density_g_per_cm3": 7.993, "by_element": {"Mg": {"coordination": 5.7, "bond_A": 2.115, "bader_charge_e": 1.77, "mean_born_charge_e": 2.28, "shift_against_O_pm_per_MV_per_cm": 0.52}, "Hf": {"coordination": 6.7, "bond_A": 2.124, "bader_charge_e": 2.72, "mean_born_charge_e": 5.17, "shift_against_O_pm_per_MV_per_cm": 0.55}, "Zr": {"coordination": 6.6, "bond_A": 2.136, "bader_charge_e": 2.68, "mean_born_charge_e": 5.24, "shift_against_O_pm_per_MV_per_cm": 0.58}, "O": {"coordination": 3.4, "bond_A": 2.127, "bader_charge_e": -1.35, "mean_born_charge_e": -2.6}}, "mean_stress_in_the_plane_GPa": -1.8, "vacancies'_and_guest_anions'_sites": [{"what": "anion vacancy", "bonded_sites": ["Hf", "Mg", "Zr"], "nearest_dopant_A": 2.1}], "effective_polar_frequency_per_cm": 339, "ions'_part_of_the_permittivity_33": {"linear": 15.7, "between fields of ±1 MV/cm": 15.7}}}}, "changes": {"from": "Hf0.5Zr0.5O2 with Mg on 3.12% of the cation sites and compensating vacancies on 1.56% of the O sites, as a (111) film at 0% biaxial strain", "the polar phase's static permittivity normal to the film": {"r²SCAN+rVV10": 1.2, "r²SCAN": 0.9, "PBEsol": 1.2, "LDA": 2.4, "methods_agree_on_the_sign": "yes"}, "the polar phase's e33, in C/m²": {"r²SCAN+rVV10": 0.14, "r²SCAN": -0.04, "PBEsol": 0.12, "LDA": 0.34, "methods_agree_on_the_sign": "no"}, "the polar phase's d33 with its plane clamped, in pm/V": {"r²SCAN+rVV10": 2.29, "r²SCAN": 1.81, "PBEsol": 2.34, "LDA": 4.19, "methods_agree_on_the_sign": "yes"}, "the tetragonal phase's static permittivity normal to the film, with its fourfold axis at about 55° to the film's normal": {"r²SCAN+rVV10": -34.3, "r²SCAN": -49.6, "PBEsol": -36.1, "LDA": -18.5, "methods_agree_on_the_sign": "yes"}}, "r²SCAN+rVV10_structure_of_the_polar_phase": {"cell_A": [[10.579, -0.111, -0.149], [-0.114, 10.167, -0.149], [-0.114, -0.111, 10.204]], "fractional_positions": {"Mg": "0.9704 0.9739 0.9867", "Hf": "0.9837 0.9890 0.5044; 0.0147 0.7609 0.2481; 0.9825 0.4943 0.5032; 0.0143 0.2563 0.7483; 0.7339 0.7591 0.5011; 0.7338 0.2561 0.5015; 0.5163 0.7572 0.7473; 0.5148 0.7588 0.2502; 0.4890 0.4940 0.9981; 0.4825 0.4902 0.4977; 0.5169 0.2586 0.7479; 0.2637 0.9918 0.2531; 0.2326 0.7609 0.0024; 0.2333 0.7582 0.5012; 0.2531 0.2626 0.9891", "Zr": "0.0136 0.7606 0.7527; 0.9856 0.4889 0.9975; 0.0049 0.2630 0.2625; 0.7686 0.9948 0.7520; 0.7726 0.9932 0.2490; 0.7368 0.7592 0.0019; 0.7650 0.4933 0.7513; 0.7659 0.4978 0.2497; 0.7400 0.2546 0.0029; 0.4847 0.9882 0.0013; 0.4835 0.9886 0.5024; 0.5160 0.2565 0.2489; 0.2623 0.9908 0.7563; 0.2654 0.4985 0.7471; 0.2643 0.4945 0.2451; 0.2353 0.2556 0.4994", "O": "0.8587 0.8536 0.8703; 0.8850 0.8577 0.6239; 0.8632 0.8586 0.3763; 0.8828 0.8519 0.1269; 0.9340 0.5914 0.8254; 0.8188 0.5937 0.5727; 0.9333 0.5955 0.3269; 0.8175 0.5904 0.0701; 0.8638 0.3557 0.8745; 0.8860 0.3582 0.6249; 0.8611 0.3586 0.3763; 0.8908 0.3633 0.1278; 0.9316 0.0963 0.8218; 0.8179 0.0927 0.5729; 0.9338 0.0945 0.3348; 0.8427 0.1052 0.0855; 0.6106 0.8924 0.8764; 0.6349 0.8912 0.6259; 0.6125 0.8915 0.3774; 0.6355 0.8954 0.1258; 0.6804 0.6574 0.8209; 0.5693 0.6571 0.5714; 0.6810 0.6601 0.3224; 0.5688 0.6590 0.0763; 0.6145 0.3938 0.8747; 0.6353 0.3917 0.6240; 0.6121 0.3928 0.3763; 0.6396 0.3916 0.1237; 0.6792 0.1572 0.8256; 0.5699 0.1571 0.5752; 0.6830 0.1579 0.3234; 0.5729 0.1547 0.0749; 0.3619 0.8572 0.8765; 0.3840 0.8571 0.6273; 0.3616 0.8564 0.3755; 0.3858 0.8587 0.1267; 0.4345 0.5954 0.8245; 0.3199 0.5938 0.5716; 0.4318 0.5924 0.3218; 0.3166 0.5885 0.0690; 0.3681 0.3613 0.8682; 0.3879 0.3576 0.6214; 0.3590 0.3593 0.3699; 0.3936 0.3602 0.1191; 0.4282 0.0995 0.8307; 0.3171 0.0924 0.5755; 0.4309 0.0939 0.3263; 0.3073 0.0949 0.0763; 0.1143 0.8895 0.8802; 0.1337 0.8935 0.6269; 0.1129 0.8924 0.3797; 0.1382 0.8872 0.1317; 0.1814 0.6576 0.8253; 0.0719 0.6577 0.5756; 0.1831 0.6569 0.3244; 0.0741 0.6483 0.0813; 0.1178 0.3922 0.8755; 0.1358 0.3928 0.6229; 0.1093 0.3966 0.3752; 0.1362 0.3526 0.1221; 0.1774 0.1563 0.8301; 0.0697 0.1578 0.5753; 0.1749 0.1558 0.3185"}}, "notes_on_the_results": {"doubts": ["In every method the tetragonal cell has distorted with the cell's own period, and only 29 to 37% of the Hf and Zr that could have eight bonds keep them. That can halve its permittivity."]}, "run_times": ["one phase's search with PET-MAD, and its r²SCAN+rVV10 relaxations in our DFT code, 6 runs (95 atoms): 523 to 2,620 s each on 4 vCPUs (AMD EPYC).", "one phase's r²SCAN+rVV10 relaxations in our DFT code as a clamped film, with starts and steps from PET-MAD, 3 runs (95 atoms): 138 to 554 s each on 8 vCPUs (AMD EPYC, Intel Xeon).", "r²SCAN+rVV10 relaxations and responses to fields and strains, for 3 phases, in our DFT code (95 atoms): 8,613 s on 16 vCPUs (Intel Xeon).", "the phases relaxed again in r²SCAN, in our DFT code, with steps from PET-MAD (95 atoms): 285 s on 8 vCPUs (AMD EPYC 9755).", "r²SCAN relaxations and responses to fields and strains, for 3 phases, in our DFT code (95 atoms): 1,466 s on 16 vCPUs (AMD EPYC).", "the phases relaxed again in PBEsol, in our DFT code, with steps from PET-MAD (95 atoms): 266 s on 8 vCPUs (Intel Xeon).", "PBEsol relaxations and responses to fields and strains, for 3 phases, in our DFT code (95 atoms): 1,302 s on 16 vCPUs (AMD EPYC).", "the phases relaxed again in LDA, in our DFT code, with steps from PET-MAD (95 atoms): 206 s on 8 vCPUs (AMD EPYC 9755).", "LDA relaxations and responses to fields and strains, for 3 phases, in our DFT code (95 atoms): 3,295 s on 16 vCPUs (Intel Xeon).", "HSE06 single points in our DFT code, with a search for lower electronic states (95 atoms): 2,038 s on 16 vCPUs (Intel Xeon)."]}